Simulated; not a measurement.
{"formula": "SrCa2MgRh", "space_group": "P4/mmm", "property": "relaxed structure and formation energy", "method": {"name": "r²SCAN", "program": "dft", "known_error": "On alloys and other crystals with few anions or none in our tests, it missed measured formation enthalpies by 0.05 eV per atom and volumes by 1.5% on average. Its competing phases and elements may have used any of our builds. Put on one zero, their energies agreed within 0.13 meV per atom in nine of ten, but about one magnetic run in fifty ended in another state."}, "notes": ["A learned potential took the relaxation's first steps, and DFT finished it. No distortion of lower symmetry was looked for, except any that an order of spins or orbitals brings, so the crystal may be unstable against one.", "The hull is built from a list of measured and predicted phases of these elements, in the same method. Most of those were relaxed by a learned potential and then loosely by DFT, which in a few left the potential's cell as it was.", "In our tests the cohesive energies of 22 transition metals missed by 0.4 eV per atom on average, and a compound carries its elements' errors in proportion.", "The states at the Fermi level are averaged over about 0.1 eV.", "The formation energy is relative to fcc Sr (ferromagnetic in r²SCAN, unlike the real metal; the moments lower that metal by about 8 meV per Sr atom), fcc Ca, hcp Mg and fcc Rh.", "Our list of phases has no other structure of this formula, so none was compared."], "caution": "Some of these results are doubtful; see the notes after them.", "values": {"formation_energy_eV_per_atom": -0.192, "energy_above_hull_meV_per_atom": 84, "cohesive_energy_eV_per_atom": 2.81, "band_gap_eV": 0.0, "states_at_fermi_level_per_eV_per_atom": 0.63, "unenhanced_sommerfeld_coefficient_mJ_per_K2_per_mol_of_atoms": 1.49, "density_g_per_cm3": 3.05, "volume_Å3_per_atom": 32.12, "magnetic_order": "ferromagnetic", "kind_of_order_is_decided_in_this_method": true, "net_moment_μB_per_formula_unit": 0.63, "dimensions_of_bonding": 3, "is_polar": false, "nearest_neighbours_Å": {"Mg–Rh": 2.66, "Ca–Rh": 2.75, "Sr–Ca": 3.82}, "neighbours": {"Sr": "8 Ca at 3.82 Å and 4 Mg at 3.89 Å [cuboctahedron]", "Ca": "2 Rh at 2.75 Å (180° apart), 4 Sr at 3.82 Å and 4 Mg at 3.82 Å", "Mg": "2 Rh at 2.66 Å (180° apart), 8 Ca at 3.82 Å and 4 Sr at 3.89 Å", "Rh": "2 Mg at 2.66 Å and 4 Ca at 2.75 Å"}, "shortest_distances_of_other_pairs_Å": {"Ca–Ca": 3.89}, "lowest_mixture_of_other_formulas": [{"formula": "Ca3Rh", "space_group": "Pnma", "share_of_atoms": 0.4, "formation_energy_eV_per_atom": -0.305, "structure_is_by_analogy": true}, {"formula": "CaMg2Rh", "space_group": "Pnma", "share_of_atoms": 0.4, "formation_energy_eV_per_atom": -0.385, "structure_is_by_analogy": true}, {"formula": "Sr", "share_of_atoms": 0.2}], "energy_above_that_mixture_meV_per_atom": 84}, "structure": {"cell": {"a": 5.494, "c": 5.32}, "sites": [["Sr", "1a", 0, 0, 0], ["Ca", "2e", 0, 0.5, 0.5], ["Mg", "1c", 0.5, 0.5, 0], ["Rh", "1d", 0.5, 0.5, 0.5]], "relaxed_in": "r²SCAN", "before_relaxation": {"source": "a calculated one from the Alexandria database", "space_group": "P4/mmm", "cell": {"a": 5.512, "c": 5.357}, "sites": [["Sr", "1a", 0, 0, 0], ["Ca", "2e", 0, 0.5, 0.5], ["Mg", "1c", 0.5, 0.5, 0], ["Rh", "1d", 0.5, 0.5, 0.5]]}}, "notes_on_the_results": {"notes": ["DFT often gives a metal weak moments that the real one lacks, so this one's may not be real."]}, "run_times": {"relaxation_and_ground_state": ["The learned potential PET-MAD, first guess at the structure, which DFT may not use (5 atoms): 9 s on 4 vCPUs (AMD EPYC).", "r²SCAN single point, 12 runs: from 8 s (5 atoms, 200 k-points, light settings) to 2.5 min (10 atoms, 128 k-points, spin-polarised, light settings) on 4 vCPUs (Intel Xeon), summing to 7.3 min.", "r²SCAN relaxation (5 atoms, 250 k-points, spin-polarised, 5 steps): 17 s on 16 vCPUs (Intel Xeon).", "r²SCAN single point with band energies (5 atoms, 588 k-points, bands at 153 k-points, spin-polarised): 10 s on 16 vCPUs (AMD EPYC).", "Together these used 37 vCPU-minutes."]}}